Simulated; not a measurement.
{"material": "bilayer ThNI", "family": "bilayers of layered halides, oxides and other crystals", "design": {"layer": "ThNI"}, "joint": "bilayer ThNI", "method": "Two layers in vacuum, at 0 K, with their atoms and lattice relaxed in r²SCAN+rVV10 (PAW, 500 eV, and 700 eV for the lattice). They are also pressed up to 1.2 Å closer and relaxed again, and the lower minimum is kept. Stiffnesses are those between the layers' centres of mass, with each plane of atoms free to move as a whole, and that for shear is the mean of two directions. The parted layers keep the joint's lattice. Where a crystal has two unlike gaps that alternate, only one is calculated. Band gaps are found on a k-mesh, where any spin–orbit shift is r²SCAN's, and any shift to HSE06 is interpolated from a mesh that may be coarser. Energies and forces have no spin–orbit coupling or dipole correction. No other stacking, magnetic order or charge-density wave is sought.", "check_against_measurements": {"summary": "The gap was compared with those of 43 bulk crystals (Crystallography Open Database), 36 of them with halogens outermost. On the 40 that gave a value it was 0.02 Å too wide on average, and 0.11 Å off in a change between two of them, against 1.0 Å for predicting none. Only three had gaps under 2 Å, which came out about 0.16 Å too narrow, and without them the error is 0.09 Å against 0.46. All but one had at most 8 atoms in a layer's cell, as only half of the list does. The comparison leaves out hydroxides, which are unchecked, and five layers with pnictogens outermost that had been compared earlier, one of which was 1.1 Å wider than its bulk crystal. The stiffnesses were compared with 13 crystals' each, nearly all from a bulk crystal's elastic constants or vibrations, which needn't be a bilayer's. A change in the shear stiffness was off by a factor of 2.3, against 2.7 for predicting none, and one in the normal stiffness by a factor of 2.6, which is no better than predicting none. Without that same pnictogen the factors are 1.5 and 1.9. The work of separation is unchecked.", "properties": {"gap between the layers": {"bar": "met", "least_change_taken_as_resolved": "0.35 Å"}}, "failed": {"normal stiffness": "an error in a change of 0.96 in the logarithm, against a bar of 0.25 and 0.88 for predicting no change"}}, "start": "The layers began as they lie in a library's structure of the crystal, in space group 129, which a learned potential had relaxed. Their gap began at 3.26 Å. Once relaxed, they were pressed 1.2 Å closer and relaxed again, which led to the same energy, within 0.002 J/m².", "spins": "The calculation has no spin polarisation, since parallel spins didn't lower the energy of one layer, as it began, by over 5 meV a cell.", "k_mesh": [13, 13], "values": {"normal_stiffness_GPa_per_nm": 31.7, "breathing_mode_per_cm": 15.5, "breathing_mode_share_of_rigid_motion": 0.99, "shear_stiffness_GPa_per_nm": 17.7, "shear_modes_per_cm": [11.6, 11.6], "gap_between_outermost_nuclei_angstrom": 3.062, "nearest_atoms": "I–I", "nearest_distance_angstrom": 4.22, "work_of_separation_J_per_m2": 0.275, "rigid_pull_angstrom_and_J_per_m2": [[-0.36, 0.0327], [-0.18, 0.0072], [0.0, 0.0], [0.18, 0.0055], [0.36, 0.0191], [0.54, 0.0374], [0.72, 0.0578], [0.9, 0.0787], [1.08, 0.0989]], "one_layer_as_it_lies_in_the_joint": {"method": "HSE06 plus r²SCAN's spin–orbit shift", "band_gap_eV": 3.69}, "bilayer": {"method": "HSE06 plus r²SCAN's spin–orbit shift", "band_gap_eV": 3.59}}, "structure_before_relaxing": {"lattice_angstrom": [[4.1206, 0.0, 0.0], [0.0, 4.1206, 0.0], [0.0, 0.0, 30.24]], "symbols": ["Th", "I", "Th", "N", "I", "N", "Th", "I", "Th", "N", "I", "N"], "positions_angstrom": [[0.0, 2.06, 9.217], [2.06, 0.0, 7.216], [2.06, 0.0, 11.491], [0.0, 0.0, 10.354], [0.0, 2.06, 13.492], [2.06, 2.06, 10.354], [0.0, 2.06, 18.749], [2.06, 0.0, 16.748], [2.06, 0.0, 21.023], [0.0, 0.0, 19.886], [0.0, 2.06, 23.024], [2.06, 2.06, 19.886]], "layer": [0, 0, 0, 0, 0, 0, 1, 1, 1, 1, 1, 1]}, "structure": {"lattice_angstrom": [[4.1034, 0.0, 0.0], [0.0, 4.1034, 0.0], [0.0, 0.0, 30.24]], "symbols": ["Th", "I", "Th", "N", "I", "N", "Th", "I", "Th", "N", "I", "N"], "positions_angstrom": [[0.0, 2.052, 9.335], [2.052, 0.0, 7.342], [2.052, 0.0, 11.612], [0.0, 0.0, 10.473], [0.0, 2.052, 13.589], [2.052, 2.052, 10.473], [0.0, 2.052, 18.628], [2.052, 0.0, 16.651], [2.052, 0.0, 20.905], [0.0, 0.0, 19.767], [0.0, 2.052, 22.898], [2.052, 2.052, 19.767]], "layer": [0, 0, 0, 0, 0, 0, 1, 1, 1, 1, 1, 1]}, "run_times": ["r²SCAN+rVV10 single points (6 atoms): 8 s on 4 vCPUs (AMD EPYC).", "r²SCAN+rVV10 single points (6 atoms): 9 s on 16 vCPUs (AMD EPYC).", "r²SCAN+rVV10 relaxation of the lattice in the DFT code, 2 runs (12 atoms): 116 to 166 s each on 16 vCPUs (AMD EPYC, Intel Xeon).", "r²SCAN+rVV10 relaxation (12 atoms): 25 s on 16 vCPUs (Intel Xeon).", "r²SCAN+rVV10 relaxation, 2 runs (6 atoms): 45 to 48 s each on 4 vCPUs (Intel Xeon).", "r²SCAN+rVV10 single points, 7 runs (12 atoms): 13 to 273 s each on 16 vCPUs (AMD EPYC, Intel Xeon).", "r²SCAN+rVV10 band edges, 4 runs (6 to 12 atoms): 4 to 9 s each on 16 vCPUs (AMD EPYC, Intel Xeon).", "r²SCAN spin–orbit band edges, 2 runs (6 to 12 atoms): 29 to 68 s each on 16 vCPUs (AMD EPYC).", "HSE06 band edges, 2 runs (6 to 12 atoms): 37 to 179 s each on 16 vCPUs (AMD EPYC, Intel Xeon)."]}